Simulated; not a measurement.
{"formula": "Rb2CaNpTe4", "space_group": "P2/m", "property": "Mössbauer parameters", "of": {"nucleus": "237Np"}, "method": {"name": "r²SCAN+rVV10", "program": "dft", "known_error": "In our tests its isomer shifts missed 6 measured ones by 6 mm/s on average, of a range of 92."}, "notes": ["The parameters are for atoms at rest. They are calculated with harder PAW data than usual. Velocities are for the γ ray of 59.54 keV. The coupling is eQVzz, for the ground level's tabulated quadrupole moment Q of +3886 mb (Stone, IAEA, INDC(NDS)-0833, 2021).", "The isomer shift is against NpAl₂, from the density at the nucleus by a straight line that is fitted to the measured shifts of 6 sites. So few sites, of which only one is in a metal, make the known error itself unsure. The one of Np(VI) was missed by 16 mm/s when it was left out of the fit. We haven't compared this nucleus's calculated couplings with measured ones.", "Spin–orbit coupling is left out, which can move the gradients at and beside Np and Te. In our tests it moved some heavy elements' by next to nothing, and Bi's in Bi₂Se₃ by over half.", "The gradients are those of the magnetic state, whose order, uneven filling of the orbitals or slight distortion can give a site a gradient or an asymmetry that the structure's symmetry forbids.", "The remaining notes are on the crystal's structure and ground state.", "A partly filled 5f shell has several states in r²SCAN, and a calculation can end in one that is up to 0.1 eV per atom above the lowest, with another gap and another ranking of the magnetic orders.", "The ground state's moments on neptunium are the spins alone, without the orbital moments that spin–orbit coupling brings. The real moments on neptunium, and their order, may be quite different, or they may vanish.", "The ground state's two gaps alone don't show whether spin–orbit coupling has inverted the bands.", "r²SCAN+rVV10 can choose the wrong magnetic order, or give one to a crystal that really has none."], "caution": "The crystal's structure or ground state is in some doubt; see the notes after the results.", "structure": {"cell": {"a": 7.965, "b": 4.566, "c": 8.723, "beta": 107.03}, "sites": [["Rb", "1a", 0, 0, 0], ["Rb", "1e", 0.5, 0.5, 0], ["Ca", "1f", 0, 0.5, 0.5], ["Np", "1g", 0.5, 0, 0.5], ["Te", "2m", 0.2465, 0, 0.7013], ["Te", "2n", 0.2738, 0.5, 0.2994]], "relaxed_in": "r²SCAN+rVV10", "starting_structure": "a calculated one from the Alexandria database"}, "values": {"sites": {"Np": {"isomer_shift_mm_per_s": 5, "quadrupole_coupling_mm_per_s": null}}}, "ground_state": {"method": "r²SCAN+rVV10", "program": "dft", "energy_above_hull_meV_per_atom": 40, "magnetic_order": "antiferromagnetic"}, "notes_on_the_results": {"notes": ["At Np the calculation gives a quadrupole coupling eQVzz of −28.57 mm/s, from Vzz = −14.6 along a and η = 0.18, with Vzz in 10²¹ V/m².", "No quadrupole coupling is given as a value, since the f shell may be partly filled, and this calculation can't be relied on for which of its orbitals are filled.", "No hyperfine field is given, since at Np it usually comes mostly from the 5f electrons' orbital moment, which needs spin–orbit coupling.", "The remaining notes are on the crystal's structure and ground state.", "In r²SCAN+rVV10, a gap as narrow as this crystal's is often half the real one, or less."]}, "run_times": {"this_property": ["r²SCAN+rVV10 single point with electric field gradients (16 atoms, 64 k-points, spin-polarised, 800 eV cutoff): 2.8 min on 16 vCPUs (AMD EPYC)."]}}